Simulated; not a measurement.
{"formula": "Ba2NiIrGa6", "space_group": "R-3m", "property": "Mössbauer parameters", "of": {"nucleus": "193Ir"}, "method": {"name": "r²SCAN", "program": "dft", "known_error": "These runs use's own PAW data, which differ from the ground state's."}, "notes": ["Spin–orbit coupling is left out, which can move the gradients at and beside Ir. In our tests it moved some heavy elements' by next to nothing, and Bi's in Bi₂Se₃ by over half."], "values": {"sites": {"Ir": {"isomer_shift_mm_per_s": -0.03, "quadrupole_splitting_mm_per_s": 0.32, "Vzz_1e21_V_per_m2": 2.08, "asymmetry": 0, "Vzz_axis": "along c"}}}, "structure": {"cell": {"a": 6.598, "c": 17.128}, "sites": [["Ba", "6c", 0, 0, 0.2857], ["Ni", "3a", 0, 0, 0], ["Ir", "3b", 0, 0, 0.5], ["Ga", "18h", 0.1368, 0.8632, 0.1069]], "relaxed_in": "r²SCAN", "starting_structure": "a calculated one from the Alexandria database"}, "ground_state": {"method": "r²SCAN", "program": "dft", "energy_above_hull_meV_per_atom": 39, "magnetic_order": "none"}, "notes_on_the_results": {"notes": ["The parameters are for atoms at rest. Velocities are for the γ ray of 73 keV. The splitting has the sign of eQVzz, for the ground level's tabulated quadrupole moment Q of +751 mb (Stone, IAEA, INDC(NDS)-0833, 2021).", "By Löwdin's projections in the DFT code, Ir's d orbitals hold 8.10 electrons, and dxy + dx²−y² − (dxz + dyz)/2 − dz² is −0.08, with z along the axis of Vzz. These counts move charge from anions to cations, so they compare only between sites with like neighbours, and to about 0.03 electron. A positive imbalance makes Vzz more positive, but uneven p orbitals, which aren't counted, often outweigh it.", "The isomer shift is against Ir metal, from the density at the nucleus by a straight line that is fitted to the measured shifts of 7 sites. So few sites make the known error itself unsure, and five of them are complex ions, which we calculated in salts of our own choice."]}, "run_times": {"this_property": ["r²SCAN single point with electric field gradients (10 atoms, 2,000 k-points): 2.1 min on 4 vCPUs (Intel Xeon).", "r²SCAN single point with electric field gradients on a coarser k-mesh as a check (10 atoms, 1,024 k-points): 88 s on 4 vCPUs (Intel Xeon).", "r²SCAN single point (10 atoms, 432 k-points): 29 s on 4 vCPUs (AMD EPYC).", "Together these used 16 vCPU-minutes."]}}